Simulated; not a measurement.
{"formula": "BP", "space_group": "F-43m", "property": "point defect", "of": {"defect": "B on P's site"}, "method": {"name": "HSE06 supercell at one k-point, with the atoms relaxed from where r²SCAN left them after a search in PBEsol, and corrected for its size, with r²SCAN's changes of energy in a larger supercell of 128 atoms", "program": "VASP 6.6.1, with our DFT code for the band gap and the permittivities, our DFT code for the step to the valence-band top, and pydefect 0.10.1 for the correction", "known_error": "This sort of defect wasn't checked systematically, but donors' levels deeper than 0.1 eV were 0.3 eV from measured ones on average, and anion vacancies' 0.5 eV; those tests had no larger supercell and no relaxation in the hybrid. Any check of this hybrid's levels against measurement, here or in the notes, used r²SCAN's step from the supercell's highest filled level to the valence-band top. None was repeated with the hybrid's own step, which is used here. That step is calculated in our DFT code, and is taken to be the same in VASP."}, "notes": ["Charges from 0 to −2 were calculated, in a supercell of 54 atoms whose images lie 9.6 Å apart. There, at one mean-value k-point, away from Γ, VASP relaxed six defect structures with PBEsol, and then, with r²SCAN, the best at each charge that the defect held. A relaxation stops, often at its first step in the second functional, once it is predicted to gain under 4 meV more in the first or 8 meV in the second, and that gain is counted. One that runs out of steps may have up to 50 meV left. The size correction (after Kumagai and Oba) uses a static permittivity of 8.8.", "Only the nearest neighbours are listed, so longer bonds may be left out.", "The remaining notes are on the crystal's structure and ground state.", "The gap in r²SCAN is typically 20 to 30% too narrow, by our tests."], "structure": {"cell": {"a": 4.537}, "sites": [["B", "4a", 0, 0, 0], ["P", "4c", 0.25, 0.25, 0.25]], "relaxed_in": "r²SCAN", "starting_structure": "a measured one from the Crystallography Open Database"}, "values": {"host_band_gap_eV": 1.96, "stable_charges": [0, -1, -2], "further_charges_may_be_stable": true, "transition_levels": [{"charges": "0/-1", "above_valence_band_eV": 0.56, "below_conduction_band_eV": 1.41}, {"charges": "-1/-2", "above_valence_band_eV": 1.04, "below_conduction_band_eV": 0.93}]}, "ground_state": {"method": "r²SCAN", "program": "our DFT code", "energy_above_hull_meV_per_atom": 0, "magnetic_order": "none"}, "notes_on_the_results": {"notes": ["VASP then relaxed the perfect cell and three of the defect's structures in HSE06, on the same lattice. The perfect cell's atoms hardly moved. The valence-band top is the perfect cell's highest level, moved by HSE06's own step from its k-point to the true top, and the gap of 2.0 eV is HSE06's by our DFT code. The step from the perfect cell's highest filled level to the valence-band top is 0.38 eV, by two HSE06 runs in our DFT code on r²SCAN's structures: the perfect supercell at its one k-point, and the crystal's own cell on a k-mesh. Having only one k-point shifts that level, usually downwards through the exact exchange, and counting the step from it cancels that error.", "With r²SCAN, VASP also relaxed the states that are stable or nearly so in a larger supercell, of 128 atoms whose images lie 12.8 Å apart, and corrected them likewise. That changed their energies by +0.16 eV at 0, +0.09 eV at −1 and 0.00 eV at −2. HSE06 wasn't run in that cell, and its energies at those charges are given the same changes.", "As the Fermi level rises through the gap, the defect's charge goes from 0 to −1, then −2. (0/−1) lies 0.56 eV above the valence-band top and 1.41 eV below the conduction-band bottom. (−1/−2) lies 1.04 eV above the valence-band top and 0.93 eV below the conduction-band bottom. No positive state was found to be stable in the gap.", "Counting from the valence-band top, the study from r²SCAN's energies, in the same gap, has (0/−1) at 0.77 eV; (−1/−2) at 1.24 eV. Not all of that study's levels are settled.", "At a charge of −2, it has 4 B at 1.81 Å, where P had 4 B at 1.96 Å. At a charge of −1, with one unpaired electron and 51% of the atoms' spin on three B, it has 4 B at 1.79 to 1.88 Å, where P had 4 B at 1.96 Å. At a charge of 0, it has 4 B at 1.75 to 2.01 Å, where P had 4 B at 1.96 Å.", "The defect's own relaxation in HSE06 gained 0.05 eV at 0, 0.02 eV at −1 and 0.00 eV at −2.", "At a charge of −2 the defect can capture a hole from the valence-band top, which frees 1.04 eV. Its luminescence isn't settled, since a carrier has a wide orbital, which in so small a cell gains too much by exchange with itself, so these numbers are only for information. The atoms then move, by 0.6 amu^½ Å in mass-weighted distance, and give 0.22 eV to phonons, so the emission peaks at 0.81 eV. By the forces that set off that motion, the phonons' mean energy is 82 meV, and so the Huang–Rhys factor is 2.7. That makes the band 0.32 eV wide at half its height in the cold, and 0.33 eV at 300 K. The two states' parabolas cross 0.74 eV up, which is the classical barrier to capture without light. Any error in HSE06's gap passes into these energies.", "No run was made at a positive charge, since the search stops where PBEsol shows no level of the defect's own for more holes, so such a state isn't ruled out."]}, "run_times": {"this_property": ["Our DFT code, r²SCAN single point (2 atoms, 7×7×7 k-mesh): 2 s on 4 vCPUs (AMD EPYC).", "Our DFT code, HSE06 single point with band energies (2 atoms, 9×9×9 k-mesh, bands at 3 k-points): 10 s on 16 vCPUs (AMD EPYC).", "Our DFT code, r²SCAN single point with band energies (2 atoms, 9×9×9 k-mesh, bands at 4 k-points): 2 s on 4 vCPUs (AMD EPYC).", "Our DFT code, r²SCAN DFPT Γ-point phonons, permittivity and Born charges with their ground state (2 atoms, 7×7×7 k-mesh, 7×7×7 k-mesh for the density and further k-points of its own for the field's response): 4 s on 4 vCPUs (AMD EPYC).", "pydefect, finite-size charge corrections, 11 runs: 2 to 3 s each on 4 vCPUs, summing to 24 s.", "Our DFT code, HSE06 single point of the perfect supercell for the step to the valence-band top (54 atoms, 1 k-point): 50 s on 16 vCPUs (Intel Xeon).", "Our DFT code, HSE06 single point with band edges for the step to the valence-band top (2 atoms, 1,100 k-points): 40 s on 16 vCPUs (Intel Xeon).", "Its runs, timed or not, include those on the perfect crystal, and the semilocal search for the defect's structures."]}}